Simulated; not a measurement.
{"formula": "PtAg4", "space_group": "R-3m", "property": "Bader charges", "method": {"name": "r²SCAN, with Bader's analysis of the density", "program": "our DFT code", "known_error": "In our tests on over 100 crystals, our DFT code's and VASP's mean charges of an element differed by 0.01 e in the median, and by about 0.3 e at most, in perchlorates, where our DFT code's match a calculation with all the electrons."}, "notes": ["Sites are numbered by element in the order of the structure's list, and are given only where an element's atoms differ by 0.05 e or more.", "A Bader charge is not an oxidation state: in a salt it's usually smaller, and in an alloy it also counts how the atoms share the space.", "Our own script averages the atoms' charges, and gives any maximum of the density on a bond between two like atoms of a non-metal or metalloid to those atoms.", "Electrons between the atoms, as in an electride, count as an atom's unless the density has a maximum there.", "The values leave out spin–orbit coupling."], "values": {"mean_charges_e": {"Pt": -0.25, "Ag": 0.06}, "charges_of_unlike_sites_e": {"Ag1": 0.01, "Ag2": 0.12}, "mean_basin_volumes_Å3": {"Pt": 17.8, "Ag": 16.4}}, "structure": {"cell": {"a": 2.847, "c": 35.611}, "sites": [["Pt", "3a", 0, 0, 0], ["Ag", "6c", 0, 0, 0.2006], ["Ag", "6c", 0, 0, 0.399]], "relaxed_in": "r²SCAN", "starting_structure": "a calculated one from the Alexandria database"}, "ground_state": {"method": "r²SCAN", "program": "our DFT code", "energy_above_hull_meV_per_atom": 7, "magnetic_order": "none"}, "run_times": {"this_property": ["Our DFT code, r²SCAN single point with Bader charges (5 atoms, 1,323 k-points): 13 s on 4 vCPUs (AMD EPYC)."]}}